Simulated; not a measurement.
{"formula": "CaScO(BO3)", "space_group": "Pnma", "property": "surface energy and band edges", "of": {"face": "(0 1 0)", "termination": "half a plane of CaScO4B, with CaScO4B at 1.67 Å beneath it as cut"}, "method": {"name": "r²SCAN on a slab, with HSE06 for the band edges that are marked so", "program": "dft", "known_error": "In our tests on ten faces, ionisation energies were on average 0.4 eV off in HSE06 and 0.8 in r²SCAN, and up to 1.1 and 1.7 too low (MgO), and seven faces' affinities 0.3 and 0.4 eV off on average, and up to 0.9 and 1.2; the surface energy is untested."}, "notes": ["The band edges are the crystal's own, and leave out the face's states in the gap.", "The cut leaves half of one plane on each side, and a face that ends in a whole plane can have very different values.", "The cut breaks 8.3 Ca–O (2.31 to 2.41 Å) and 8.3 Sc–O (2.07 to 2.24 Å) bonds per nm², for the two new faces together.", "The slab is bare and stoichiometric. A learned potential (PET-OMat) chose its cut and starting positions, from which r²SCAN relaxed it, with its middle held. A reconstruction may have been missed.", "The remaining notes are on the crystal's structure and ground state.", "The gap in r²SCAN is typically 20 to 30% too narrow, by our tests."], "caution": "Some of these results are doubtful; see the notes after them.", "structure": {"cell": {"a": 10.273, "b": 3.349, "c": 9.386}, "sites": [["Ca", "4c", 0.089, 0.25, 0.1563], ["Sc", "4c", 0.1085, 0.25, 0.5733], ["B", "4c", 0.1967, 0.25, 0.8649], ["O", "4c", 0.0028, 0.25, 0.3839], ["O", "4c", 0.0636, 0.25, 0.8751], ["O", "4c", 0.2577, 0.25, 0.7339], ["O", "4c", 0.2682, 0.25, 0.9897]], "relaxed_in": "r²SCAN", "starting_structure": "a measured one from the Crystallography Open Database", "slab": {"atoms": 168, "thickness_A": 20.1, "surface_cell": {"a": 9.39, "b": 10.27, "gamma": 90.0}}}, "values": {"surface_energy_J_per_m2": 0.93, "ionisation_energy_eV": 5.42, "electron_affinity_eV": 0.59, "ionisation_energy_hse06_eV": 6.18, "electron_affinity_hse06_eV": -0.01, "gap_at_face_eV": 4.43, "empty_surface_states_below_conduction_bottom_eV": 0.4, "tensile_surface_stress_averaged_over_directions_N_per_m": 0.4, "outer_atoms_move_out_from_slab_middle_A": {"O": {"least": -0.32, "greatest": 0.09}, "Sc": -0.32, "B": -0.03, "Ca": -0.02}}, "ground_state": {"method": "r²SCAN", "program": "dft", "energy_above_hull_meV_per_atom": 0, "magnetic_order": "none"}, "notes_on_the_results": {"notes": ["The lowest of the face's empty states lies only 0.99 eV under the vacuum level, and so may reach well outside the face."]}, "run_times": {"this_property": ["The learned potential PET-OMat, first guess at the structure, which DFT may not use (28 atoms): 10 s on 4 vCPUs (AMD EPYC).", "The learned potential PET-OMat, screening and relaxations of candidate slabs, 4 runs: from 2.5 min (at most 128 atoms, 1 face) to 14 min (at most 128 atoms, 13 faces) on 16 vCPUs, summing to 34 min.", "r²SCAN relaxation in a fixed cell (112 atoms, 4 k-points, cell with vacuum, 6 steps): 85 s on 16 vCPUs (AMD EPYC).", "r²SCAN single point (112 atoms, 6 k-points, cell with vacuum): 48 s on 16 vCPUs (AMD EPYC).", "r²SCAN single point, 3 runs (28 atoms): from 9 s (54 k-points) to 32 s (48 k-points) on 4 vCPUs, summing to 68 s.", "r²SCAN relaxation in a fixed cell, 7 runs (4 k-points, cell with vacuum): from 56 s (112 atoms, 8 steps) to 97 s (168 atoms, 7 steps) on 16 vCPUs (AMD EPYC), summing to 9.4 min.", "r²SCAN single point, 11 runs (cell with vacuum): from 22 s (112 atoms, 2 k-points) to 1.9 min (168 atoms, 6 k-points) on 16 vCPUs (AMD EPYC), summing to 10 min.", "r²SCAN single point with band energies, 4 runs (168 atoms, 6 k-points, cell with vacuum): from 2.7 min to 4.4 min (both of those: bands at 12 k-points) on 16 vCPUs (AMD EPYC), summing to 13 min.", "r²SCAN single point with band energies, 2 runs (28 atoms, 24 k-points, bands at 1 k-point): 12 to 13 s each on 4 vCPUs (AMD EPYC).", "HSE06 single point (28 atoms, 24 k-points): 10 s on 16 vCPUs (AMD EPYC).", "HSE06 single point, 4 runs (112 atoms, cell with vacuum): from 98 s (2 k-points) to 3.2 min (4 k-points) on 16 vCPUs (AMD EPYC), summing to 11 min.", "Together these used 21 vCPU-hours.", "These runs were for 4 cuts of its faces together."]}}